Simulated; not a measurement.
{"formula": "YH2Cl", "space_group": "R-3m", "property": "effective masses", "method": {"name": "r²SCAN+rVV10 without spin–orbit coupling or phonons, as the bare bands' conductivity masses, averaged over each edge's carriers at 300 K", "program": "The DFT code and BoltzTraP2 26.3.1", "known_error": "In our tests against HSE06 with spin–orbit coupling, r²SCAN's mean masses were 8% off for the electrons of 12 semiconductors and 13% off for the holes of nine, which were mostly too light."}, "notes": ["A carrier's mass is the harmonic mean over directions.", "The distance to the next band is the least at one k-point, among the states within 0.1 eV of the edge.", "Values are capped at 50 mₑ. A heavier mass is only rough, and the interpolation's noise can make it far too light.", "Coordinates of k are in the reciprocal axes of the conventional cell.", "The remaining notes are on the crystal's structure and ground state.", "The gap in r²SCAN+rVV10 is typically 20 to 30% too narrow, by our tests."], "values": {"electron_mass_mₑ": 1.0, "electron_masses_by_direction_mₑ": {"in the ab plane": 0.84, "along c": 2.0}, "electron_density_of_states_mass_mₑ": 3.7, "effective_density_of_conduction_states_at_300_K_per_cm3": 1.8e+20, "conduction_bottom_at": "near k = (0.1, 0.1, 0)", "distance_to_the_next_conduction_band_eV": 0.21, "hole_mass_mₑ": 0.26, "hole_masses_by_direction_mₑ": {"in the ab plane": 0.17, "along c": "over 50"}, "hole_density_of_states_mass_mₑ": 0.81, "effective_density_of_valence_states_at_300_K_per_cm3": 1.8e+19, "valence_top_at": "zone-boundary point k = (0, 0, 1.5)", "distance_to_the_next_valence_band_eV": 1.89}, "structure": {"cell": {"a": 3.69, "c": 29.232}, "sites": [["Y", "6c", 0, 0, 0.1115], ["H", "6c", 0, 0, 0.1871], ["H", "6c", 0, 0, 0.4524], ["Cl", "6c", 0, 0, 0.2823]], "relaxed_in": "r²SCAN+rVV10", "starting_structure": "a calculated one, made by putting other elements into a structure from the Materials Project or the Crystallography Open Database and relaxing it with the learned potential PET-OMat"}, "ground_state": {"method": "r²SCAN+rVV10", "program": "dft", "energy_above_hull_meV_per_atom": 0, "magnetic_order": "none"}, "notes_on_the_results": {"notes": ["Holes, whose edge lies at the zone-boundary point k = (0, 0, 1.5): 0.17 mₑ in the ab plane and 9700 along c, with a harmonic mean of 0.26. Their density-of-states mass, with all bands and valleys, is 0.81 mₑ. At the edge's own wavevector, the next band lies 1.96 eV lower. Among the states within 0.1 eV of the edge, that vertical distance falls to about 1.89 eV."]}, "run_times": {"this_property": ["r²SCAN+rVV10 single point with band energies, 3 runs (8 atoms, 100 k-points): from 5 s (bands at 75 k-points) to 7 s (bands at 66 k-points) on 4 vCPUs (AMD EPYC), summing to 17 s.", "r²SCAN+rVV10 single point with band energies, 4 runs (8 atoms, 100 k-points): from 5 s (bands at 280 k-points) to 6 s (bands at 320 k-points) on 16 vCPUs (AMD EPYC), summing to 22 s.", "BoltzTraP2, band interpolation and Boltzmann transport (8 atoms, 5 bands, 627 irreducible k-points): 44 s on 4 vCPUs (AMD EPYC).", "Together these used 9.9 vCPU-minutes."]}}